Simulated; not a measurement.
{"formula": "PbPuO4", "space_group": "Pbcm", "property": "band gap", "method": {"name": "HSE06, without phonons or spin–orbit coupling", "program": "dft", "known_error": "We have no test on such magnets, and in our tests on four magnetic dioxides of actinides HSE06 missed the measured gap by 0.3 eV on average."}, "notes": ["The least direct gap is taken within one spin.", "Spin–orbit coupling, which is left out, may narrow this gap.", "In our tests on 186 insulators with lead, it took 0.3 eV off the gap in the median, and up to 1.4.", "HSE06 with spin–orbit coupling isn't set up here for magnets.", "Coordinates of k are in the reciprocal axes of the conventional cell.", "The remaining notes are on the crystal's structure and ground state.", "A partly filled 5f shell has several states in r²SCAN, and a calculation can end in one that is up to 0.1 eV per atom above the lowest, with another gap and another ranking of the magnetic orders.", "r²SCAN puts the filled 5f levels of plutonium too high and the empty ones too low, so the real gap may be much wider than r²SCAN's, as it was by 1.5 to 2 eV in our tests of three dioxides.", "The ground state's two gaps alone don't show whether spin–orbit coupling has inverted the bands.", "r²SCAN can choose the wrong magnetic order, or give one to a crystal that really has none."], "caution": "The crystal's structure or ground state is in some doubt; see the notes after the results.", "structure": {"cell": {"a": 5.419, "b": 7.988, "c": 8.229}, "sites": [["Pb", "4d", 0.4827, 0.2019, 0.25], ["Pu", "4a", 0, 0, 0], ["O", "4c", 0.1707, 0.25, 0], ["O", "4d", 0.137, 0.5357, 0.25], ["O", "8e", 0.2939, 0.5837, 0.58]], "relaxed_in": "r²SCAN", "starting_structure": "a guess, made by putting other elements into another crystal's structure, and relaxing or resizing it with learned potentials"}, "values": {"band_gap_eV": 1.89, "gap_type": "between opposite spins", "valence_top_at": "zone-boundary point k = (0.5, 0, 0)", "conduction_bottom_at": "Γ", "least_direct_gap_eV": 2.02, "least_direct_gap_at": "zone-boundary point k = (0.5, 0, 0)", "band_gap_with_spin_orbit_eV": null}, "ground_state": {"method": "r²SCAN", "program": "dft", "energy_above_hull_meV_per_atom": 20, "band_gap_eV": 0.83, "band_gap_with_spin_orbit_eV": 0.58, "magnetic_order": "ferromagnetic", "kind_of_order_is_decided_in_this_method": false}, "notes_on_the_results": {"notes": ["The valence top is in the minority spin, and the conduction bottom in the other.", "The remaining notes are on the crystal's structure and ground state.", "The ground state's moments on plutonium are the spins alone, without the orbital moments that spin–orbit coupling brings. The real moments on plutonium, and their order, may be quite different, or they may vanish.", "The magnetic order is undecided, since the lowest states are too close to rank with confidence."]}, "run_times": {"this_property": ["HSE06 single point with band energies, 2 runs (24 atoms, 36 k-points, bands at 7 k-points, spin-polarised): 20 to 22 min each on 16 vCPUs (Intel Xeon).", "PBEsol+U single point, 2 runs (24 atoms, 12 k-points, spin-polarised): 47 to 75 s each on 4 vCPUs (Intel Xeon).", "PBEsol+U search for the lowest filling of the orbitals (24 atoms, 12 k-points, spin-polarised, light settings): 5.5 min on 4 vCPUs (Intel Xeon).", "Together these used 12 vCPU-hours."]}}